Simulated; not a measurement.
{"formula": "AgCuGeSe3", "space_group": "Cc", "property": "self-trapping of a carrier as a small polaron", "of": {"carrier": "electron"}, "method": {"name": "r²SCAN supercell at one k-point, searched from several distortions in PBEsol, with the carrier's self-interaction avoided by taking its energy from an orbital of the distorted, neutral cell and its forces from a run with a twentieth of it, and corrected for the cell's size", "program": "VASP 6.6.1, with our DFT code for the permittivities, and pydefect 0.10.1 for the correction", "known_error": "In 34 cases in oxides and halides, of which only three were free holes, it agreed with measurement on whether a carrier traps itself."}, "notes": ["The remaining notes are on the crystal's structure and ground state.", "r²SCAN puts Cu's and Ag's filled d levels too high, so such a compound's gap is typically 0.6 to 1.1 eV too narrow, and can close."], "caution": "Some of these results are doubtful; see the notes after them.", "values": {"trapping_energy_eV": null}, "structure": {"cell": {"a": 7.029, "b": 12.172, "c": 7.079, "beta": 111.36}, "sites": [["Ag", "4a", 0, 0.2505, 0], ["Cu", "4a", -0.0023, 0.0849, 0.4864], ["Ge", "4a", 0.0222, 0.417, 0.5151], ["Se", "4a", 0.3703, 0.0724, 0.6349], ["Se", "4a", 0.3823, 0.4305, 0.6252], ["Se", "4a", 0.4028, 0.2474, 0.103]], "relaxed_in": "r²SCAN", "starting_structure": "a calculated one from the Materials Project"}, "ground_state": {"method": "r²SCAN", "program": "our DFT code", "energy_above_hull_meV_per_atom": 20, "magnetic_order": "none"}, "notes_on_the_results": {"notes": ["The supercell has 48 atoms, and its images lie 10.8 Å apart. In that cell, at one mean-value k-point, away from Γ, VASP relaxed three starting distortions with PBEsol. In r²SCAN, at that k-point, the undistorted cell's lowest empty orbital is 53% on Se, 22% on Ge, 16% on Cu and 8% on Ag, counting only what lies within spheres about the atoms, which would miss much of it if it is s-like. The electron's level is the energy of the lowest empty orbital of the distorted, neutral cell.", "Self-trapping energy: not settled, since from one starting structure its level reached the other band edge, which a semilocal gap puts too near, and the method can't follow it there.", "No starting structure that finished left the electron localised."]}, "run_times": {"this_property": ["Our DFT code, r²SCAN single point (12 atoms, 32 k-points): 19 s on 4 vCPUs (AMD EPYC).", "Our DFT code, r²SCAN DFPT permittivity and Born charges with their ground state (12 atoms, 3×3×3 k-mesh): 13 min on 4 vCPUs (AMD EPYC).", "Our DFT code, r²SCAN DFPT Γ-point phonons with their ground state (12 atoms, 3×3×3 k-mesh): 2.2 min on 4 vCPUs (AMD EPYC 9R45)."]}}